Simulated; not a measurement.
{"formula": "MgO", "space_group": "Fm-3m", "property": "a first look at the phonon spectrum and its stability", "method": {"name": "harmonic phonons in a learned potential, starting from the crystal as relaxed in r²SCAN", "program": "the learned potential PET-MAD", "settings": {"potential": "PET-MAD"}, "run_in": "PET-MAD", "by_quantity": ["standard entropy: PET-MAD, harmonic, on a structure that the potential relaxed and DFT didn't, at 298 K", "heat capacity: PET-MAD, harmonic, at constant volume, on a structure that the potential relaxed and DFT didn't, at 298 K", "highest phonon at Γ without LO–TO splitting: PET-MAD, harmonic, on a structure that the potential relaxed and DFT didn't"], "in_general": "The potential, and not DFT, relaxes the crystal. Force constants come from moving each atom in a supercell. A potential has no electric fields or spins, so the LO–TO splitting is missing. In PET-MAD, 14 of 217 non-magnetic crystals known at room temperature have imaginary modes, and nine in ten of the stable ones' entropies lie within 8% of measured ones (CRC Handbook; Robie and Hemingway, 1995). The potential gives the forces, and no DFT is run. Our own scripts relax the crystal, and find the force constants and frequencies at the calculated wavevectors. phonopy interpolates, and the scripts sum over its modes."}, "notes": ["Harmonic phonons in the learned potential PET-MAD, which learned r²SCAN, from moving each atom in a supercell at least 14 Å across. The potential itself relaxed the crystal, to 9.29 Å³ per atom, and every value here is for that structure, which DFT didn't relax. The potential has no electric fields, so a polar insulator's LO–TO splitting is missing, and the top of its spectrum may be too low.", "Dispersion: every mode's frequency in cm⁻¹ along three lines from Γ, in the reciprocal axes of the conventional cell, up to the wave that doubles the primitive cell. A point with * is interpolated."], "values": {"has_no_imaginary_phonon_by_a_learned_potential": true, "lowest_optical_phonon_at_Γ_(negative_if_imaginary)_by_a_learned_potential_in_cm⁻¹": 404, "highest_phonon_at_Γ_without_the_LO_shift_by_a_learned_potential_in_cm⁻¹": 404, "lowest_phonon_among_the_waves_that_double_the_cell_(negative_if_imaginary)_by_a_learned_potential_in_cm⁻¹": 279, "most_imaginary_phonon_(negative_or_0_if_there_is_none)_by_a_learned_potential_in_cm⁻¹": 0, "top_of_the_phonon_spectrum_by_a_learned_potential_in_cm⁻¹": 710, "mean_phonon_frequency_by_a_learned_potential_in_cm⁻¹": 400, "ratio_of_the_lowest_phonon_gap's_upper_edge_to_its_lower_(1_if_there_is_no_gap)_by_a_learned_potential": 1, "zero-point_energy_by_a_learned_potential_in_meV_per_atom": 74.4, "vibrational_entropy_at_298_K_by_a_learned_potential_in_J/(K·mol_of_atoms)": 13.4, "harmonic_heat_capacity_at_298_K_by_a_learned_potential_in_J/(K·mol_of_atoms)": 18.3}, "structure": {"cell": {"a": 4.204}, "sites": [["Mg", "4a", 0, 0, 0], ["O", "4b", 0.5, 0.5, 0.5]], "relaxed_in": "r²SCAN", "starting_structure": "a measured one from the Crystallography Open Database"}, "notes_on_the_results": {"notes": ["Stability: no mode is imaginary at the wavevectors that were calculated, and the interpolation finds none between them, though it can miss a weak instability to a uniform strain.", "At Γ the optical modes are at 404 (×3) cm⁻¹. The whole spectrum's top is 710 cm⁻¹.", "On the zone's boundary, where a wave doubles the cell, the lowest mode at each point is 279 cm⁻¹ at L and 295 cm⁻¹ at X. The softest has 100% of its kinetic energy on Mg, and moves the atoms mostly across the wavevector. Mg moves furthest.", "The spectrum has no gap wider than 6 cm⁻¹.", "The mean frequency is 400 cm⁻¹. By element it is 354 for Mg and 447 for O. At 298 K the root-mean-square displacement along one axis is 0.062 Å for Mg and 0.062 Å for O.", "The zero-point energy is 74.4 meV per atom, and the vibrational free energy, with it, is 60 meV per atom at 298 K, −7 at 600 K and −151 at 1000 K. At 298 K the entropy is 13.4 and the heat capacity at constant volume 18.3 J/(K·mol of atoms), which is 73% of 3R. These leave out anharmonicity, thermal expansion and any part of the electrons or spins.", "Along (ζ, 0, 0), ζ = 0: 0 (×3), 404 (×3); ζ = 1/4*: 142 (×2), 172, 424 (×2), 593; ζ = 1/2: 223 (×2), 324, 424 (×2), 615; ζ = 3/4*: 278 (×2), 416, 438 (×2), 557; ζ = 1: 295 (×2), 432, 450 (×2), 545.", "Along (ζ, ζ, 0), ζ = 0: as above; ζ = 1/4: 149, 181, 262, 391, 416, 697; ζ = 1/2: 265, 327, 374, 420, 456, 598; ζ = 3/4: 297, 390, 406, 415, 494, 518; ζ = 1: 295 (×2), 432, 450 (×2), 545.", "Along (ζ, ζ, ζ), ζ = 0: as above; ζ = 1/8*: 109 (×2), 173, 409 (×2), 597; ζ = 1/4*: 192 (×2), 314, 402 (×2), 706; ζ = 3/8*: 252 (×2), 379 (×2), 473, 624; ζ = 1/2: 279 (×2), 365 (×2), 557, 576."]}, "run_times": {"this_calculation": ["The learned potential PET-MAD, relaxation, and finite-displacement phonons in a supercell (256 atoms, 12 displacements): 23 s on 4 vCPUs (AMD EPYC).", "phonopy, phonon spectrum and thermal properties from given force constants (2 atoms): 2 s on 4 vCPUs (AMD EPYC).", "phonopy, phonon dispersion from given force constants (2 atoms): 2 s on 4 vCPUs (AMD EPYC).", "Together these used 1.8 vCPU-minutes."]}}